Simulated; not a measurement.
{"formula": "Rb3Y2AcTe6", "space_group": "C2/m", "property": "electric field gradients and quadrupole couplings", "method": {"name": "r²SCAN+rVV10", "program": "dft", "known_error": "In our tests on 74 crystals, 83 quadrupole couplings of various elements lay typically 10% from the measured ones, and within 25% four times in five, though small ones can be far off."}, "notes": ["The gradients are for atoms at rest. Vzz is the tensor's principal value of largest size. A coupling is the size of eQVzz/h, for the isotope's tabulated quadrupole moment Q (Stone, IAEA, INDC(NDS)-0833, 2021). A site's number counts its element's sites in the structure's order.", "Spin–orbit coupling is left out, which can move the gradients at and beside Te. In our tests it moved some heavy elements' by next to nothing, and Bi's in Bi₂Se₃ by over half.", "We haven't compared a gradient at Ac with measurement, so the known error doesn't cover it.", "The remaining notes are on the crystal's structure and ground state.", "The gap in r²SCAN+rVV10 is typically 20 to 30% too narrow, by our tests.", "With spin–orbit coupling a gap in r²SCAN+rVV10 is usually too narrow, so it needn't be nearer the real one than the gap without."], "structure": {"cell": {"a": 7.987, "b": 13.837, "c": 8.855, "beta": 107.57}, "sites": [["Rb", "2a", 0, 0, 0], ["Rb", "4g", 0, 0.3388, 0], ["Y", "4h", 0, 0.1674, 0.5], ["Ac", "2d", 0, 0.5, 0.5], ["Te", "4i", 0.2166, 0, 0.7049], ["Te", "8j", 0.2451, 0.3242, 0.7071]], "relaxed_in": "r²SCAN+rVV10", "starting_structure": "a calculated one from the Alexandria database"}, "values": {"sites": {"Rb1": {"Vzz_1e21_V_per_m2": -3.46, "asymmetry": 0.01, "Vzz_axis": "along c", "isotope": "87Rb", "quadrupole_coupling_size_MHz": 11.2, "highest_NQR_line_MHz": 5.59}, "Rb2": {"Vzz_1e21_V_per_m2": -3.07, "asymmetry": 0.15, "Vzz_axis": "at 42° to its shortest bond (to Te)", "isotope": "87Rb", "quadrupole_coupling_size_MHz": 9.92, "highest_NQR_line_MHz": 4.98}, "Y": {"Vzz_1e21_V_per_m2": 0.22, "asymmetry": 0.49}, "Ac": {"Vzz_1e21_V_per_m2": 6.83, "asymmetry": 0.09}, "Te1": {"Vzz_1e21_V_per_m2": -4.84, "asymmetry": 0.29}, "Te2": {"Vzz_1e21_V_per_m2": -4.71, "asymmetry": 0.23}}}, "ground_state": {"method": "r²SCAN+rVV10", "program": "dft", "energy_above_hull_meV_per_atom": 11, "magnetic_order": "none"}, "run_times": {"this_property": ["r²SCAN+rVV10 single point with electric field gradients (12 atoms, 100 k-points): 21 s on 16 vCPUs (Intel Xeon)."]}}